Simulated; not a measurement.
{"formula": "BaNiGa", "space_group": "P2_13", "property": "relaxed structure and formation energy", "method": {"name": "r²SCAN", "program": "dft", "known_error": "On alloys and other crystals with few anions or none in our tests, it missed measured formation enthalpies by 0.05 eV per atom and volumes by 1.5% on average. Its competing phases and elements may have used any of our builds. Put on one zero, their energies agreed within 0.13 meV per atom in nine of ten, but about one magnetic run in fifty ended in another state."}, "notes": ["A learned potential took the relaxation's first steps, and DFT finished it. No distortion of lower symmetry was looked for, except any that an order of spins or orbitals brings, so the crystal may be unstable against one.", "The hull is built from a list of measured and predicted phases of these elements, in the same method. Most of those were relaxed by a learned potential and then loosely by DFT, which in a few left the potential's cell as it was.", "In our tests the cohesive energies of 22 transition metals missed by 0.4 eV per atom on average, and a compound carries its elements' errors in proportion.", "The states at the Fermi level are averaged over about 0.1 eV.", "The formation energy is relative to bcc Ba, ferromagnetic fcc Ni and α-Ga."], "values": {"formation_energy_eV_per_atom": -0.344, "energy_above_hull_meV_per_atom": 28, "cohesive_energy_eV_per_atom": 3.52, "band_gap_eV": 0.0, "states_at_fermi_level_per_eV_per_atom": 0.71, "unenhanced_sommerfeld_coefficient_mJ_per_K2_per_mol_of_atoms": 1.67, "density_g_per_cm3": 5.98, "volume_Å3_per_atom": 24.59, "magnetic_order": "none", "dimensions_of_bonding": 3, "is_polar": false, "nearest_neighbours_Å": {"Ni–Ga": 2.38, "Ba–Ni": 2.89}, "neighbours": {"Ba": "4 Ni (1 at 2.89 and 3 at 3.37 Å) and 7 Ga (3 at 3.52, 1 at 3.53 and 3 at 3.63 Å)", "Ni": "3 Ga at 2.38 Å and 4 Ba (1 at 2.89 and 3 at 3.37 Å)", "Ga": "3 Ni at 2.38 Å and 7 Ba (3 at 3.52, 1 at 3.53 and 3 at 3.63 Å)"}, "lowest_mixture_of_other_formulas": [{"formula": "BaNi2Ga", "space_group": "R-3m", "share_of_atoms": 0.625, "formation_energy_eV_per_atom": -0.313, "structure_is_from": "OQMD"}, {"formula": "Ba8Ga7", "space_group": "P2_13", "share_of_atoms": 0.312, "formation_energy_eV_per_atom": -0.468, "structure_is_from": "the Materials Project"}, {"formula": "BaNi2Ga3", "space_group": "Cmcm", "share_of_atoms": 0.062, "formation_energy_eV_per_atom": -0.483, "structure_is_by_analogy": true}], "energy_above_that_mixture_meV_per_atom": 28}, "structure": {"cell": {"a": 6.657}, "sites": [["Ba", "4a", 0.3425, 0.3425, 0.3425], ["Ni", "4a", 0.0922, 0.0922, 0.0922], ["Ga", "4a", 0.6485, 0.6485, 0.6485]], "relaxed_in": "r²SCAN", "before_relaxation": {"source": "a calculated one, made by putting other elements into a structure from the Materials Project or the Crystallography Open Database and relaxing it with the learned potential PET-OMat", "space_group": "P2_13", "cell": {"a": 6.715}, "sites": [["Ba", "4a", 0.3435, 0.3435, 0.3435], ["Ni", "4a", 0.0869, 0.0869, 0.0869], ["Ga", "4a", 0.648, 0.648, 0.648]]}}, "notes_on_the_results": {"notes": ["Another structure of this formula, one built by analogy with a form of LaNiGa, in space group P2_1/c, lies 27 meV per atom below the crystal. That structure has a formation energy of −0.371 eV per atom and 25.3 Å³ per atom, and is listed with 12 atoms in its primitive cell. On its own mesh of k-points, that structure's gap is zero in r²SCAN.", "No lower state came from starting with parallel or opposed spins."]}, "run_times": {"relaxation_and_ground_state": ["The learned potential PET-OMat, first guess at the structure, which DFT may not use (12 atoms): 14 s on 4 vCPUs (Intel Xeon).", "r²SCAN single point, 7 runs (12 atoms): from 10 s (108 k-points, light settings) to 28 s (432 k-points) on 4 vCPUs (AMD EPYC), summing to 1.8 min.", "r²SCAN single point, 5 runs (spin-polarised, light settings): from 12 s (12 atoms, 108 k-points) to 34 s (24 atoms, 64 k-points) on 16 vCPUs, summing to 94 s.", "r²SCAN relaxation (12 atoms, 128 k-points, 6 steps): 11 s on 16 vCPUs (AMD EPYC).", "r²SCAN single point with band energies (12 atoms, 250 k-points, bands at 58 k-points): 15 s on 16 vCPUs (AMD EPYC).", "Together these used 40 vCPU-minutes."]}}